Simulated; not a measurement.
{"formula": "GeO2", "space_group": "P4_2/mnm", "property": "the elastic constants, and the bulk, shear and Young's moduli", "method": {"name": "small strains, starting from the crystal as relaxed in BLYP", "program": "our DFT code", "run_in": "BLYP", "as_run": ["Our DFT code strained the relaxed crystal, in BLYP."], "by_quantity": ["bulk modulus: BLYP, Hill's mean"], "in_general": "The cell is strained slightly along each independent direction, its atoms are relaxed, and the elastic constants are read from the stresses, in the ground state's own method and magnetic order. The moduli are Hill's means for a dense polycrystal at 0 K. They say how a perfect crystal gives at first, and nothing of when it yields or breaks. Our DFT code, VASP or ABINIT gives the forces and stresses, and our own scripts fit the constants to them. Outside our DFT code they also relax the atoms, and they correct VASP's stress for its cutoff."}, "notes": ["Our DFT code strained the relaxed crystal, in BLYP."], "values": {"bulk_modulus_in_GPa": 180, "shear_modulus_in_GPa": 116, "Young's_modulus_in_GPa": 286}, "structure": {"cell": {"a": 4.537, "c": 2.925}, "sites": [["Ge", "2a", 0, 0, 0], ["O", "4f", 0.308, 0.308, 0]], "relaxed_in": "BLYP", "starting_structure": "a measured one from the Crystallography Open Database"}, "notes_on_the_results": {"notes": ["Elastic constants in GPa (atoms relaxed under strains of about 1%, x along a and y in the plane of a and b): C₁₁ = 232, C₁₂ = 114, C₁₃ = 137, C₃₃ = 473, C₄₄ = 120, C₆₆ = 206.", "A polycrystal, by Hill's mean: bulk modulus 180 GPa, shear modulus 116 GPa, Young's modulus 286 GPa, Poisson's ratio 0.23."]}, "run_times": {"this_calculation": ["Our DFT code, BLYP relaxation in a fixed cell for the elastic constants, 2 runs (6 atoms, 882 k-points, 3 steps): 4 to 11 s each on 16 vCPUs.", "Our DFT code, BLYP relaxation in a fixed cell for the elastic constants, 2 runs (6 atoms, 882 k-points, 3 steps): 7 s each on 4 vCPUs (AMD EPYC).", "Together these used 4.9 vCPU-minutes."]}}